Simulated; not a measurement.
{"formula": "Cs2ThI4Br2", "space_group": "C2/m", "property": "spin–orbit splittings at the band edges", "method": {"name": "r²SCAN with spin–orbit coupling", "program": "dft", "known_error": "In our tests on 11 semiconductors with no atom heavier than tellurium, r²SCAN's split-off energies were typically 5% under the measured ones (in Carrier and Wei, arXiv:cond-mat/0403409), while its gaps are usually too narrow, and its spin splittings have had only one test against measurement (Sakano et al., arXiv:1205.3005)."}, "notes": ["The bands, and so the gap, were made self-consistent with spin–orbit coupling, with no atom moved.", "The crystal has an inversion, which with time reversal keeps every level twofold, so no band's spins are split.", "Coordinates of k are in the reciprocal axes of the conventional cell.", "The remaining notes are on the crystal's structure and ground state.", "The gap of a halide in r²SCAN+rVV10 is typically 25 to 35% too narrow, by our tests.", "With spin–orbit coupling a gap in r²SCAN+rVV10 is usually too narrow, so it needn't be nearer the real one than the gap without."], "values": {"r²SCAN_gap_without_the_coupling_eV": 3.66, "r²SCAN_gap_with_the_coupling_eV": 3.5, "valence_top_at": "near k = (0.22, 0, 0.31)", "conduction_bottom_at": "near k = (0.39, 0, 0.14)", "valence_spin_splitting_meV": 0, "valence_spin_splitting_coefficient_α_eV_Å": 0, "conduction_spin_splitting_meV": 0, "conduction_spin_splitting_coefficient_α_eV_Å": 0}, "structure": {"cell": {"a": 13.854, "b": 8.465, "c": 6.773, "beta": 95.39}, "sites": [["Cs", "4i", 0.3404, 0, 0.7243], ["Th", "2a", 0, 0, 0], ["I", "8j", 0.1001, 0.2592, 0.774], ["Br", "4i", 0.1584, 0, 0.2887]], "relaxed_in": "r²SCAN+rVV10", "starting_structure": "a calculated one from the Alexandria database"}, "ground_state": {"method": "r²SCAN+rVV10", "program": "dft", "energy_above_hull_meV_per_atom": 5, "magnetic_order": "none"}, "notes_on_the_results": {"notes": ["Without the coupling, neither edge is a threefold level that lies clear of the other bands, so no split-off energy is given."]}, "run_times": {"this_property": ["r²SCAN single point, 2 runs (9 atoms): 13 s (30 k-points) and 29 s (105 k-points) on 4 vCPUs (Intel Xeon).", "r²SCAN single point with band energies (9 atoms, 30 k-points, bands at 68 k-points): 16 s on 16 vCPUs (Intel Xeon).", "r²SCAN single point with band energies (9 atoms, 30 k-points, bands at 35 k-points): 32 s on 4 vCPUs (Intel Xeon).", "r²SCAN+SOC single point with band energies (9 atoms, 30 k-points, with a search for the band edges over many further k-points): 31 s on 16 vCPUs (Intel Xeon).", "Together these used 17 vCPU-minutes."]}}